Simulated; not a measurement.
{"formula": "BaP3", "space_group": "C2/m", "property": "refractive index and optical absorption", "method": {"name": "r²SCAN+rVV10 by independent particles, moved to HSE06's gap, without excitons, local fields, phonons or spin–orbit coupling", "program": "dft", "known_error": "In our tests on 54 crystals with direct gaps over 1.2 eV, it missed the refractive index measured below the gap by 3% on average, while Abbe numbers were about a quarter too high, and absorption near the edge was often only half the measured."}, "notes": ["The onsets share the error of HSE06's gap. In our tests on 150 semiconductors to which it gave 1 to 4 eV, HSE06 missed the measured gap by 0.3 eV on average, and was up to about 1 eV too narrow in ionic ones."], "caution": "The crystal's structure or ground state is in some doubt; see the notes after the results.", "values": {"refractive_index_at_long_wavelengths": 2.99, "electronic_permittivity": 8.94, "refractive_index_at_589_nm": 3.59, "refractive_index_at_589_nm_by_polarisation": {"nearly perpendicular to the bc plane": 3.31, "along b": 3.61, "at 5° from c": 3.82}, "birefringence_at_long_wavelengths": 0.206, "birefringence_at_589_nm": 0.511, "abbe_number": null, "onset_of_direct_absorption_at_1_per_μm_eV": 1.64, "onset_above_band_gap_eV": 0.47, "onset_of_direct_absorption_at_10_per_μm_eV": 2.26, "direct_absorption_at_589_nm_per_μm": 5.5, "efficiency_of_an_ideal_solar_cell_0.5_μm_thick_by_direct_absorption_percent": 22.5}, "structure": {"cell": {"a": 11.673, "b": 7.665, "c": 4.765, "beta": 112.65}, "sites": [["Ba", "4i", 0.173, 0, 0.314], ["P", "4i", 0.408, 0, 0.0197], ["P", "8j", 0.0839, 0.2668, 0.7095]], "relaxed_in": "r²SCAN+rVV10", "starting_structure": "a calculated one from the Materials Project"}, "ground_state": {"method": "r²SCAN+rVV10", "program": "dft", "energy_above_hull_meV_per_atom": 0, "magnetic_order": "none"}, "notes_on_the_results": {"notes": ["Every transition is moved up by 0.41 eV, which makes the least direct gap 1.29 eV, as in HSE06. The band gap in HSE06 is 1.17 eV, and without phonons nothing is absorbed between the two.", "The transition across r²SCAN+rVV10's least direct gap, at Γ, is forbidden or nearly so: its Kane energy 2|p|²/m is under 0.01 eV. The first transition at that point whose mean Kane energy is 1 eV or more lies 1.55 eV higher.", "Direct absorption that is under 1 per μm, but can still matter in a thick piece, begins at the least direct gap of 1.29 eV.", "Some polarisation reaches 1 per μm at 1.35 eV, and at 2.08 eV all of them do, a spread of 0.73 eV.", "Up to 8 eV, the mean ε₂, smoothed, has peaks of 5.0 at 2.5 eV and 12 at 4.7 eV.", "Light of 589 nm lies above the direct gap, so the index there is the real part of a complex one, which we haven't tested and which can change fast with the wavelength. The mean index doesn't rise from 656 nm to 486, where it is 3.42 and 3.32, so it has no Abbe number.", "Sunlight (AM1.5G) offers 41.7 mA/cm² above the band gap of 1.17 eV, of which a film 500 nm thick on a mirror, with no reflection at its front, absorbs 28.3. With only the radiative loss of a perfect absorber with that gap, a film's efficiency would be 22.5%.", "The remaining notes are on the crystal's structure and ground state.", "At its size, the gap in r²SCAN+rVV10 is typically 20 to 40% too narrow, by our tests, and can be under half the real one."]}, "run_times": {"this_property": ["HSE06 single point with band energies (8 atoms, 90 k-points, bands at 4 k-points): 58 s on 16 vCPUs (AMD EPYC).", "r²SCAN+rVV10 single point with independent-particle optics, 2 runs (8 atoms, 168 k-points): 11 s (1 k-point for the optics, 23 empty bands) and 1.8 min (47 empty bands) on 4 vCPUs (AMD EPYC).", "Together these used 23 vCPU-minutes."]}}